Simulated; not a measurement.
{"formula": "Tl2U3O8(IO3)4", "space_group": "P-1", "property": "effective masses", "method": {"name": "r²SCAN without spin–orbit coupling or phonons, as the bare bands' conductivity masses, averaged over each edge's carriers at 300 K", "program": "The DFT code and BoltzTraP2 26.3.1"}, "notes": ["A carrier's mass is the harmonic mean over directions.", "The distance to the next band is the least at one k-point, among the states within 0.1 eV of the edge.", "A density-of-states mass gives the effective density of states at 300 K, and can lie under the conductivity mass where a band isn't parabolic.", "Values are capped at 50 mₑ. A heavier mass is only rough, and the interpolation's noise can make it far too light.", "In reality an actinide's 5f bands are much changed by spin–orbit coupling and by correlation, which are left out, so the figures for any edge that is made of them are only a rough guide.", "Coordinates of k are in the reciprocal axes of the conventional cell.", "The remaining notes are on the crystal's structure and ground state.", "Where empty 5f levels set the gap, that in r²SCAN can be far narrower than a hybrid functional's, and we haven't tested it against measurement.", "With spin–orbit coupling a gap in r²SCAN is usually too narrow, so it needn't be nearer the real one than the gap without."], "caution": "Some of these results are doubtful; see the notes after them.", "values": {"electron_mass_mₑ": 35, "electron_masses_by_direction_mₑ": {"along a": 13, "at 16° from [01−1]": "over 50", "at 21° from [011]": "over 50"}, "electron_density_of_states_mass_mₑ": 23, "effective_density_of_conduction_states_at_300_K_per_cm3": 2.8e+21, "conduction_bottom_at": "Γ", "distance_to_the_next_conduction_band_eV": 0.0, "hole_mass_mₑ": 7.2, "hole_masses_by_direction_mₑ": {"at 5° from the normal to the ac plane": 2.9, "at 20° from a": 21, "at 9° from [101]": "over 50"}, "hole_density_of_states_mass_mₑ": 7.3, "effective_density_of_valence_states_at_300_K_per_cm3": 5e+20, "valence_top_at": "zone-boundary point k = (−0.5, 0.5, 0.5)", "distance_to_the_next_valence_band_eV": 0.34}, "structure": {"cell": {"a": 7.073, "b": 8.039, "c": 9.109, "alpha": 91.47, "beta": 105.33, "gamma": 91.61}, "sites": [["Tl", "2i", 0.2485, 0.5918, 0.8409], ["U", "1a", 0, 0, 0], ["U", "2i", 0.4482, 0.0784, 0.8049], ["I", "2i", 0.1248, 0.7996, 0.3798], ["I", "2i", 0.293, 0.3495, 0.4366], ["O", "2i", 0.0437, 0.287, 0.4403], ["O", "2i", 0.0517, 0.2097, 0.0769], ["O", "2i", 0.0898, 0.5997, 0.2836], ["O", "2i", 0.1053, 0.1032, 0.7086], ["O", "2i", 0.2291, 0.9078, 0.2383], ["O", "2i", 0.3093, 0.9862, 0.986], ["O", "2i", 0.3489, 0.5224, 0.5741], ["O", "2i", 0.4253, 0.1874, 0.5549], ["O", "2i", 0.4266, 0.8683, 0.7246], ["O", "2i", 0.4647, 0.2917, 0.876]], "relaxed_in": "r²SCAN", "starting_structure": "a measured one from the Crystallography Open Database"}, "ground_state": {"method": "r²SCAN", "program": "dft", "energy_above_hull_meV_per_atom": 0, "magnetic_order": "none"}, "notes_on_the_results": {"notes": ["Electrons, whose edge lies at Γ: 12.6 mₑ along a, 260 at 16° from [01−1] and over 680 at 21° from [011], with a harmonic mean of 35.4. Their density-of-states mass, with all bands and valleys, is 23.4 mₑ. At the edge's own wavevector, the next band lies 0.03 eV higher. Among the states within 0.1 eV of the edge, that vertical distance falls to zero.", "Holes, whose edge lies at the zone-boundary point k = (−0.5, 0.5, 0.5): 2.85 mₑ at 5° from the normal to the ac plane, 20.7 at 20° from a and 52 at 9° from [101], with a harmonic mean of 7.16. Their density-of-states mass, with all bands and valleys, is 7.33 mₑ. At the edge's own wavevector, the next band lies 0.47 eV lower. Among the states within 0.1 eV of the edge, that vertical distance falls to about 0.34 eV.", "HSE06 puts the conduction bottom at zone-boundary point k = (−0.5, 0.5, 0.5), so the electrons' masses may differ from these.", "With spin–orbit coupling the conduction bottom is at the zone-boundary point k = (−0.5, 0.5, 0.5), so the electrons' masses may differ from these."], "on_the_method": {"known_error": "We have no test on bands as narrow as its electrons' and holes', whose masses depend strongly on the functional, and whose real carriers often hop as small polarons."}}, "run_times": {"this_property": ["r²SCAN single point with band energies, 5 runs (29 atoms, 24 k-points): from 33 s (bands at 28 k-points) to 2.4 min (bands at 320 k-points) on 16 vCPUs (AMD EPYC), summing to 7.2 min.", "BoltzTraP2, band interpolation and Boltzmann transport (29 atoms, 12 bands, 360 irreducible k-points): 8 s on 4 vCPUs (AMD EPYC).", "Together these used 1.9 vCPU-hours."]}}